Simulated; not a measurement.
{"material": "amorphous SiO₂/largely crystalline HfO₂ with an oxide layer of 75% Sr and 25% Nb", "family": "dipole layers between amorphous silica and largely crystalline hafnia", "design": {"dopant": "Nb", "codopant": "Sr", "share": 75}, "added_cations_1e14_per_cm2": {"Nb": 1.81, "Sr": 5.44}, "method": "Learned potentials made this structure. NEP89 quenched the two films, and PET-MAD relaxed them, and then, with every mass set to 25 u, melted the middle of the stack at 5000 K, held it at 3200 K for 4.5 ps, cooled it to 1400 K in 9 ps and then to 100 K, and relaxed it. r²SCAN at 500 eV (PAW, Γ point, dipole correction) then relaxed it for up to 12 steps, towards 0.12 eV/Å. Atoms tagged 0 stayed where the potentials put them, and those tagged 2 moved as one body. The undoped stacks' and crystalline oxides' values were calculated beforehand in the DFT code, with the same PAW files. A threshold shift is the vacuum step of a blank, which is the same stack with a layer of HfO₂, less this stack's.", "check_against_measurements": "This method missed its check: for six elements, differences between mean shifts were 0.32 V off, where 0.25 was allowed and predicting no change gives 0.44. That supports a large change's direction, and not its size. The other quantities are unchecked. No measured shift was compared for Nb. Measured with Sr alone, in other stacks: the most negative of five caps of unknown dose (Kirsch et al., Applied Physics Letters, 2008), whose shifts were 0.25 to 0.6 V in size (Sivasubramani et al., VLSI Symposium 2007).", "limits": "There is no silicon channel, gate metal or fixed charge, and the layer was put at the interface by hand. The potentials have no explicit long-range electrostatics. PET-MAD's energies favour large dipoles more than r²SCAN's do, so it probably exaggerates differences between layers. The slab's free faces can set its gap. The melt's height is fixed by an assumed volume for each oxide, which the added thickness mostly repeats.", "note": "This is one small glass. Its step scatters from glass to glass by 0.6 to 1.2 V, depending on the layer, so only the mean of many is a prediction. A state's shares are as the DFT code divides it among the atoms, and another division would give other shares.", "zero_of_the_shifts": "The blank only adds HfO₂ to HfO₂, which should shift nothing, yet its vacuum step lies 0.26 ± 0.05 V from that of the stack with no layer, for an unknown cause. So the zero of these shifts is unsure by about that much, and those from the blank were mostly more negative than the measured ones.", "threshold_shift_of_all_cells_V": {"mean": -0.974, "standard_error": 0.083, "cells": 128, "mean_from_the_stack_with_no_layer": -0.709}, "r2SCAN": {"vacuum_step_hafnia_less_silica_eV": -1.571, "slab_gap_eV": 2.967, "highest_filled_state_shares": {"O": 0.94, "Si": 0.05, "Hf": 0.0, "Nb": 0.0, "Sr": 0.01}, "lowest_empty_state_shares": {"O": 0.34, "Si": 0.01, "Hf": 0.07, "Nb": 0.56, "Sr": 0.02}, "threshold_shift_V": -0.432, "largest_force_left_eV_per_angstrom": 0.116, "dopants": {"Nb": {"effective_coordination_number": 4.13, "oxygen_bond_angstrom": 1.895, "share_of_its_oxygens_on_Si": 0.22, "share_of_its_oxygens_on_Hf": 0.56}, "Sr": {"effective_coordination_number": 6.32, "oxygen_bond_angstrom": 2.569, "share_of_its_oxygens_on_Si": 0.55, "share_of_its_oxygens_on_Hf": 0.61}}, "Si_O_Si_bridges": 40, "oxygens_on_one_Si": 16, "O_O_bonds": 0}, "structure_from_the_learned_potentials": {"cell_angstrom": [10.5, 10.5, 30.0], "elements": "O O Si O Si Si Si O O O O Si O O O O O O O Si O Si O Si O Si Si O O Si O Si O O O O O Si O O Si O Si Si O O Si O O O O Si Si O O O Si O Si O O O O O O O O Si O Si Si O Hf O O Hf O Hf O O Hf O Hf O O O O O Hf Hf O O Hf O O O O Hf O O Hf O O O O O O O Hf Hf O O O O Hf O Hf O Hf Hf O O Hf Hf Hf O O Hf O O Hf O Hf O O O O Hf O Hf O O O O O Nb Nb O Sr O Sr O O Sr O Sr Sr O O Sr O O O", "tags": "0111000110110110100101010110110110111100010001011111101100011000100111012211111112222121122112112121121111221221212222211222112122222111221121211111111111111111111", "positions_angstrom": [[1.367, 3.552, 9.257], [9.718, 2.892, 11.894], [6.862, 4.876, 9.785], [1.132, 4.558, 11.601], [2.68, 0.043, 7.462], [1.785, 3.06, 7.761], [7.221, 2.867, 6.146], [5.127, 9.347, 13.156], [8.958, 8.808, 11.149], [1.906, 1.447, 7.694], [6.924, 10.466, 11.627], [4.109, 8.234, 12.542], [5.672, 4.278, 8.849], [4.974, 6.7, 20.631], [5.206, 4.195, 13.147], [3.459, 10.0, 8.808], [4.835, 4.352, 17.487], [0.466, 3.497, 6.836], [2.461, 7.602, 8.788], [3.45, 4.361, 16.503], [6.526, 1.433, 5.745], [1.62, 9.524, 13.482], [8.234, 2.994, 7.498], [8.091, 10.086, 10.585], [9.153, 5.465, 6.768], [5.862, 5.69, 12.731], [10.191, 1.392, 11.64], [6.089, 9.77, 6.979], [9.207, 0.76, 10.5], [6.281, 0.002, 13.1], [8.081, 5.749, 9.087], [0.074, 8.636, 10.992], [2.054, 4.484, 17.257], [5.876, 3.805, 6.359], [2.792, 0.414, 19.03], [0.401, 7.071, 11.201], [6.324, 5.65, 11.145], [1.828, 3.24, 10.785], [10.291, 7.312, 8.081], [7.688, 7.738, 7.556], [4.943, 3.433, 7.67], [9.645, 1.485, 15.817], [8.811, 6.591, 7.889], [9.366, 3.856, 6.616], [3.839, 0.305, 6.314], [3.812, 8.465, 10.967], [5.399, 0.698, 6.711], [3.283, 3.28, 11.334], [9.117, 5.297, 12.095], [6.821, 7.919, 18.097], [2.751, 8.331, 13.465], [0.216, 5.769, 12.159], [8.475, 3.825, 11.775], [5.242, 8.067, 8.769], [7.655, 3.61, 10.429], [6.464, 3.124, 15.275], [3.756, 8.474, 9.34], [8.5, 3.417, 5.226], [6.584, 8.789, 8.146], [5.641, 1.5, 13.324], [3.66, 5.631, 15.538], [1.533, 9.385, 7.166], [3.312, 3.668, 7.459], [7.314, 9.8, 9.195], [7.414, 10.235, 14.212], [0.505, 9.265, 9.558], [5.182, 1.82, 7.901], [0.374, 2.515, 16.353], [7.613, 3.369, 13.074], [6.16, 2.99, 13.701], [1.046, 8.33, 8.344], [1.001, 9.507, 11.998], [8.404, 9.647, 23.239], [4.906, 0.583, 24.766], [5.005, 4.025, 21.265], [5.709, 2.528, 17.038], [4.93, 0.744, 16.325], [4.82, 4.823, 19.608], [8.421, 10.467, 21.253], [1.605, 1.427, 16.587], [10.096, 1.137, 20.914], [10.152, 5.515, 22.958], [1.4, 4.396, 23.243], [3.154, 0.259, 22.955], [3.152, 5.507, 22.948], [10.396, 3.007, 17.846], [10.154, 0.264, 22.947], [1.362, 5.196, 21.137], [1.42, 9.412, 19.328], [6.654, 6.983, 24.34], [1.402, 0.581, 24.768], [1.024, 7.784, 20.593], [6.67, 0.908, 20.686], [1.4, 3.023, 24.717], [8.797, 7.54, 19.788], [8.449, 2.302, 20.126], [4.899, 3.025, 24.721], [1.499, 4.106, 19.185], [3.152, 2.981, 22.761], [6.247, 9.444, 20.254], [8.424, 4.155, 19.224], [8.401, 5.835, 24.774], [3.195, 8.385, 19.494], [4.786, 0.951, 21.21], [1.408, 10.452, 21.185], [2.945, 9.458, 16.39], [10.153, 8.238, 22.76], [6.653, 8.236, 22.757], [6.746, 7.539, 20.093], [10.154, 6.985, 24.346], [4.903, 5.834, 24.762], [2.991, 5.666, 19.305], [10.154, 2.988, 22.76], [2.451, 0.371, 13.959], [3.154, 6.98, 24.336], [3.153, 8.232, 22.752], [10.155, 1.731, 24.341], [6.655, 0.264, 22.95], [6.654, 1.729, 24.345], [2.978, 1.556, 20.637], [6.788, 5.417, 19.192], [8.404, 0.582, 24.767], [1.403, 9.646, 23.239], [3.154, 1.73, 24.345], [10.118, 6.3, 20.91], [8.568, 4.945, 21.152], [8.403, 8.277, 24.713], [2.895, 6.97, 20.815], [4.902, 8.275, 24.71], [8.405, 3.023, 24.715], [4.903, 4.392, 23.242], [6.654, 5.511, 22.951], [8.404, 4.398, 23.245], [3.718, 2.907, 15.787], [0.49, 9.142, 14.593], [8.728, 9.389, 16.598], [1.406, 8.275, 24.712], [4.905, 9.646, 23.239], [0.354, 8.164, 17.88], [9.316, 10.36, 14.756], [1.405, 5.834, 24.769], [1.052, 2.517, 20.42], [6.648, 2.985, 22.764], [3.372, 3.121, 19.417], [6.885, 6.042, 13.91], [3.086, 0.639, 15.769], [8.973, 7.902, 17.732], [6.179, 1.306, 18.703], [1.665, 7.152, 15.783], [10.248, 0.107, 19.227], [2.687, 4.096, 13.526], [10.18, 5.248, 19.154], [0.578, 6.024, 13.704], [6.19, 6.172, 16.248], [7.489, 3.335, 17.617], [8.586, 1.053, 17.899], [4.819, 9.693, 18.271], [4.589, 6.714, 12.772], [1.191, 1.733, 11.156], [9.09, 4.814, 14.731], [8.804, 6.458, 16.644], [9.925, 0.662, 13.063], [0.612, 3.535, 15.161]]}, "structure_after_r2SCAN": {"cell_angstrom": [10.5, 10.5, 30.0], "elements": "O O Si O Si Si Si O O O O Si O O O O O O O Si O Si O Si O Si Si O O Si O Si O O O O O Si O O Si O Si Si O O Si O O O O Si Si O O O Si O Si O O O O O O O O Si O Si Si O Hf O O Hf O Hf O O Hf O Hf O O O O O Hf Hf O O Hf O O O O Hf O O Hf O O O O O O O Hf Hf O O O O Hf O Hf O Hf Hf O O Hf Hf Hf O O Hf O O Hf O Hf O O O O Hf O Hf O O O O O Nb Nb O Sr O Sr O O Sr O Sr Sr O O Sr O O O", "tags": "0111000110110110100101010110110110111100010001011111101100011000100111012211111112222121122112112121121111221221212222211222112122222111221121211111111111111111111", "positions_angstrom": [[1.367, 3.552, 9.257], [9.663, 2.886, 11.887], [6.846, 4.901, 9.786], [1.075, 4.557, 11.574], [2.68, 0.043, 7.462], [1.785, 3.06, 7.761], [7.221, 2.867, 6.146], [5.043, 9.416, 13.095], [8.918, 8.811, 11.141], [1.906, 1.447, 7.694], [6.902, 10.51, 11.602], [4.038, 8.279, 12.53], [5.672, 4.278, 8.849], [4.75, 6.744, 20.562], [5.143, 4.247, 13.071], [3.459, 10.0, 8.808], [4.606, 4.389, 17.474], [0.466, 3.497, 6.836], [2.461, 7.602, 8.788], [3.234, 4.416, 16.493], [6.526, 1.433, 5.745], [1.52, 9.532, 13.478], [8.234, 2.994, 7.498], [8.07, 10.102, 10.583], [9.153, 5.465, 6.768], [5.804, 5.741, 12.694], [10.157, 1.395, 11.628], [6.089, 9.77, 6.979], [9.196, 0.76, 10.472], [6.206, 0.052, 13.048], [8.081, 5.749, 9.087], [0.029, 8.628, 10.969], [1.829, 4.609, 17.216], [5.876, 3.805, 6.359], [2.563, 0.46, 18.972], [0.335, 7.055, 11.133], [6.285, 5.714, 11.112], [1.798, 3.238, 10.79], [10.291, 7.312, 8.081], [7.688, 7.738, 7.556], [4.943, 3.433, 7.67], [9.424, 1.542, 15.753], [8.811, 6.591, 7.889], [9.366, 3.856, 6.616], [3.839, 0.305, 6.314], [3.761, 8.477, 10.955], [5.399, 0.698, 6.711], [3.25, 3.291, 11.349], [9.07, 5.295, 12.082], [6.634, 7.947, 18.022], [2.689, 8.371, 13.464], [0.164, 5.775, 12.115], [8.425, 3.82, 11.791], [5.242, 8.067, 8.769], [7.596, 3.623, 10.447], [6.233, 3.177, 15.246], [3.756, 8.474, 9.34], [8.5, 3.417, 5.226], [6.584, 8.789, 8.146], [5.574, 1.549, 13.25], [3.505, 5.659, 15.502], [1.533, 9.385, 7.166], [3.312, 3.668, 7.459], [7.314, 9.8, 9.195], [7.311, 10.257, 14.181], [0.505, 9.265, 9.558], [5.182, 1.82, 7.901], [0.158, 2.557, 16.295], [7.558, 3.39, 13.097], [6.068, 3.036, 13.656], [1.046, 8.33, 8.344], [0.936, 9.493, 11.984], [8.154, 9.675, 23.187], [4.656, 0.61, 24.714], [4.774, 4.033, 21.209], [5.472, 2.569, 17.0], [4.712, 0.787, 16.277], [4.592, 4.878, 19.579], [8.183, 10.497, 21.205], [1.362, 1.462, 16.562], [9.859, 1.164, 20.859], [9.901, 5.542, 22.906], [1.15, 4.423, 23.191], [2.904, 0.287, 22.903], [2.902, 5.534, 22.896], [10.174, 3.072, 17.778], [9.904, 0.292, 22.895], [1.112, 5.226, 21.094], [1.194, 9.459, 19.275], [6.404, 7.01, 24.288], [1.152, 0.609, 24.716], [0.801, 7.836, 20.559], [6.43, 0.928, 20.634], [1.149, 3.051, 24.665], [8.577, 7.586, 19.748], [8.213, 2.337, 20.072], [4.649, 3.052, 24.669], [1.258, 4.15, 19.136], [2.902, 3.008, 22.709], [6.039, 9.47, 20.179], [8.196, 4.195, 19.184], [8.151, 5.862, 24.722], [2.97, 8.428, 19.43], [4.538, 0.935, 21.156], [1.17, 10.495, 21.133], [2.706, 9.5, 16.393], [9.902, 8.265, 22.708], [6.403, 8.264, 22.704], [6.535, 7.571, 20.012], [9.904, 7.012, 24.293], [4.653, 5.861, 24.71], [2.752, 5.7, 19.289], [9.904, 3.016, 22.708], [2.295, 0.406, 13.947], [2.904, 7.007, 24.284], [2.903, 8.26, 22.7], [9.904, 1.759, 24.289], [6.405, 0.291, 22.897], [6.404, 1.757, 24.293], [2.744, 1.598, 20.572], [6.565, 5.459, 19.134], [8.154, 0.609, 24.715], [1.153, 9.674, 23.186], [2.903, 1.757, 24.293], [9.894, 6.346, 20.872], [8.323, 5.002, 21.1], [8.152, 8.304, 24.661], [2.669, 7.032, 20.759], [4.652, 8.302, 24.658], [8.155, 3.051, 24.663], [4.652, 4.419, 23.19], [6.404, 5.538, 22.899], [8.153, 4.426, 23.193], [3.476, 2.95, 15.795], [0.371, 9.137, 14.566], [8.597, 9.433, 16.561], [1.155, 8.302, 24.659], [4.654, 9.673, 23.187], [0.167, 8.177, 17.855], [9.204, 10.38, 14.723], [1.155, 5.861, 24.717], [0.809, 2.554, 20.364], [6.398, 3.012, 22.712], [3.126, 3.163, 19.354], [6.82, 6.075, 13.881], [2.863, 0.682, 15.766], [8.789, 7.938, 17.688], [5.941, 1.35, 18.66], [1.51, 7.18, 15.784], [10.018, 0.151, 19.164], [2.608, 4.149, 13.522], [9.94, 5.303, 19.106], [0.528, 6.064, 13.652], [6.067, 6.116, 16.235], [7.251, 3.383, 17.578], [8.352, 1.105, 17.834], [4.61, 9.718, 18.208], [4.535, 6.764, 12.756], [1.155, 1.742, 11.153], [9.004, 4.922, 14.68], [8.634, 6.507, 16.582], [9.866, 0.66, 13.04], [0.446, 3.572, 15.108]]}, "run_times": ["melt and quench of 2 cells with the learned potential PET-MAD, 64 runs (163 atoms): 3,030 to 8,620 s each on 4 vCPUs (AMD EPYC, Intel Xeon).", "r²SCAN relaxation, 128 runs (163 atoms): 146 to 1,236 s each on 16 vCPUs (AMD EPYC, Intel Xeon).", "HSE06 single point, 4 runs (163 atoms): 432 to 804 s each on 16 vCPUs (AMD EPYC)."]}